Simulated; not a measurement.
{"formula": "Pt2NiGe", "space_group": "Fmmm", "property": "optical response and colour of a metal", "method": {"name": "r²SCAN", "program": "dft", "known_error": "In our tests on 21 metals, its reflectance near 633 nm missed the measured one by 4 percentage points in the median, but by 19 to 28 in copper, TiN and AuAl₂, and in an earlier test by 38 in VN."}, "notes": ["The spectrum is that of independent particles, without local fields or spin–orbit coupling. The free electrons' damping isn't calculated, but taken as 0.1 eV. The transitions between bands are smeared by 0.1 eV, and their lifetimes, which would smooth peaks and dips, are left out.", "A reflectance is a flat surface's at normal incidence, and the colour is that of its mirror reflection in daylight. They and ε are means over polarisations. The film is free-standing and has that mean ε, and the sunlight is AM1.5G. The sphere is far smaller than the wavelength, and a value for a range is a mean over photon energy.", "The lowest plasmon is taken as the first energy at which ε₁ rises through zero with an ε₂ under 2, or under 5 if that zero is sharp. The strongest peak of energy loss can lie far higher. Over 8 eV ε₁ often grazes zero, so the plasmon can be many eV wide, and another zero could have counted. Its energy hasn't been tested against measurement."], "values": {"unscreened_plasma_energy_of_free_electrons_eV": 1.81, "least_unscreened_plasma_energy_over_polarisations_eV": 1.73, "polarisation_of_plasmon_and_onset": "along b", "lowest_plasmon_eV": 16.84, "interband_onset_eV": null, "reflectance_percent": {"450 nm": 58, "550 nm": 60, "633 nm": 60, "650 nm": 61}, "permittivity_at_633_nm": {"ε1": 0.22, "ε2": 31}, "interband_ε2": {"0.5 eV": 58, "0.75 eV": 42, "1 eV": 39, "1.25 eV": 42, "1.5 eV": 41, "2 eV": 30, "3 eV": 17, "5 eV": 8.5}, "colour_CIELAB": {"L*": 81, "a*": 0, "b*": 2, "C*": 2}, "sunlight_absorbed_by_an_opaque_piece_percent": 40, "daylight_through_a_10_nm_film_percent": 15, "width_of_hyperbolic_range_eV": 0.0, "absorption_of_a_small_sphere_in_water_um2_per_um3": {"400 to 700 nm": 11, "700 to 1350 nm": 2.9}, "mean_interband_ε2_from_800_to_2500_nm": 43}, "structure": {"cell": {"a": 7.365, "b": 7.681, "c": 7.848}, "sites": [["Pt", "8f", 0.25, 0.25, 0.25], ["Pt", "8g", 0.1965, 0, 0], ["Ni", "8h", 0, 0.3024, 0], ["Ge", "8i", 0, 0, 0.2661]], "relaxed_in": "r²SCAN", "starting_structure": "a calculated one from the Materials Project"}, "ground_state": {"method": "r²SCAN", "program": "dft", "energy_above_hull_meV_per_atom": 16, "magnetic_order": "none"}, "notes_on_the_results": {"notes": ["The free electrons' plasma energy is 1.81 eV (1.7 along a, 1.9 along b and 1.7 along c). The plasmon is given for light polarised along b, where the crystal conducts best. That polarisation's ε₁ first rises through zero at 0.13 eV, but with an ε₂ of 245 that is too damped to count as a plasmon. The lowest zero that is sharp, or has little loss, is the plasmon at 16.84 eV.", "For light polarised along b, the ε₂ of the transitions between bands is already over 1 at 0.3 eV, the lowest energy that is looked at, so no onset is given. A clear window, in which it stays under 1 just above the plasmon, is looked for only where the plasmon lies under 5 eV.", "At 633 nm, by axis, ε is −0.71 + 26i along a, −0.92 + 30i along b and 2.3 + 37i along c. Depending on the polarisation, it reflects 58% along a, 61% along b and 62% along c, a contrast of 4 points.", "The absorption of a small sphere of it in water has no strong, clear peak between 0.5 and 5 eV, but rises to 58 μm² per μm³ by 5 eV. The sphere's plasmon needs ε₁ near −3.5 and a small ε₂.", "From 1.80 eV to 2.86 eV, ε₁ is negative for one polarisation and positive for another, and that is the widest of several such stretches. But to count as hyperbolic it has to be larger in size than ε₂ in both, and no such range is 0.05 eV wide. Within that stretch it comes nearest at 2.60 eV, where ε is 3.9 + 22i along a, −3.8 + 21i along b and −7.3 + 22i along c."]}, "run_times": {"this_property": ["r²SCAN single point with independent-particle optics (8 atoms, 8×8×8 k-mesh, 65 empty bands): 15 min on 4 vCPUs (AMD EPYC)."]}}